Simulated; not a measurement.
{"formula": "SrNH", "space_group": "Pnma", "property": "elastic stiffness", "method": {"name": "r²SCAN, from the stresses under strains of about 1% with the atoms relaxed, at 0 K", "program": "dft", "known_error": "In our tests of r²SCAN on semiconductors and insulators without moments, the bulk modulus was typically 6% from the measured one (167 crystals), and the shear modulus 4%, mostly too high (57)."}, "notes": ["The constants are the independent ones, in Voigt's notation, with x along a and y in the plane of a and b.", "The first three moduli are a polycrystal's, as Hill's means of Reuss's and Voigt's bounds, and they give the sound speeds and the Debye temperature. The hydrostatic bulk modulus is a single crystal's, in the limit of zero pressure. The minimum conductivity is Cahill's estimate of what vibrations alone would carry in the same solid fully disordered, at high temperature, and isn't the crystal's.", "An elastically stable crystal can still have unstable vibrations.", "The remaining notes are on the crystal's structure and ground state.", "The gap in r²SCAN is typically 20 to 30% too narrow, by our tests."], "caution": "The crystal's structure or ground state is in some doubt; see the notes after the results.", "values": {"bulk_modulus_GPa": 55.4, "shear_modulus_GPa": 34.0, "young_modulus_GPa": 84.6, "poisson_ratio": 0.25, "elastically_stable": true, "elastic_constants_GPa": {"C11": 118, "C12": 37.0, "C13": 24.3, "C22": 122, "C23": 48.4, "C33": 65.9, "C44": 27.1, "C55": 39.8, "C66": 47.8}, "density_g_per_cm3": 4.1, "hydrostatic_bulk_modulus_GPa": 52.3, "bulk_modulus_bounds_GPa": [52.3, 58.4], "shear_modulus_bounds_GPa": [31.9, 36.0], "universal_anisotropy_index": 0.76, "bulk_over_shear_modulus": 1.63, "young_moduli_along_x_y_z_GPa": [105, 83.6, 45.9], "linear_compressibilities_along_x_y_z_per_TPa": [5.47, 1.85, 11.8], "longitudinal_sound_speed_km_per_s": 4.96, "transverse_sound_speed_km_per_s": 2.88, "mean_sound_speed_km_per_s": 3.2, "debye_temperature_K": 396, "minimum_lattice_thermal_conductivity_W_per_m_K": 1.0}, "structure": {"cell": {"a": 7.535, "b": 3.945, "c": 5.6}, "sites": [["Sr", "4c", 0.1472, 0.25, 0.1918], ["N", "4c", 0.1156, 0.25, 0.7371], ["H", "4c", 0.018, 0.25, 0.6084]], "relaxed_in": "r²SCAN", "starting_structure": "a calculated one from the Materials Project"}, "ground_state": {"method": "r²SCAN", "program": "dft", "energy_above_hull_meV_per_atom": 0, "magnetic_order": "none"}, "notes_on_the_results": {"notes": ["The remaining notes are on the crystal's structure and ground state.", "Learned potentials relaxed some other structures of this formula and put them higher, and DFT didn't calculate them, so one may still be lower."]}, "run_times": {"this_property": ["r²SCAN relaxation in a fixed cell for the elastic constants, 7 runs (12 atoms, 108 k-points): from 11 s to 34 s (both of those: 5 steps) on 4 vCPUs, summing to 2.2 min."]}}